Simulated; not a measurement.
{"formula": "W2MoTe2Se2S2", "space_group": "P3m1", "property": "refractive index and optical absorption", "method": {"name": "r²SCAN+rVV10 by independent particles, moved to HSE06's gap, without excitons, local fields, phonons or spin–orbit coupling", "program": "dft"}, "caution": "Some of these results are doubtful; see the notes after them.", "structure": {"cell": {"a": 3.325, "c": 20.586}, "sites": [["W", "1a", 0, 0, 0], ["W", "1b", "1/3", "2/3", 0.326], ["Mo", "1a", 0, 0, 0.6335], ["Te", "1b", "1/3", "2/3", 0.0918], ["Te", "1b", "1/3", "2/3", 0.9083], ["Se", "1b", "1/3", "2/3", 0.5533], ["Se", "1b", "1/3", "2/3", 0.7136], ["S", "1a", 0, 0, 0.2524], ["S", "1a", 0, 0, 0.3995]], "relaxed_in": "r²SCAN+rVV10", "starting_structure": "a calculated one from the Alexandria database"}, "values": {"refractive_index_at_589_nm": null, "onset_of_direct_absorption_at_1_per_μm_eV": null}, "ground_state": {"method": "r²SCAN+rVV10", "program": "dft", "energy_above_hull_meV_per_atom": 98, "magnetic_order": "none"}, "notes_on_the_results": {"notes": ["The unshifted direct gap is under 0.15 eV. The dipoles grow as one over that gap, and a shift doesn't shrink them, so the absorption near the edge can be far too high. So none of the figures in these notes is given as a value.", "Optical spectrum by independent particles, in the DFT code with r²SCAN+rVV10, without excitons, local fields, phonons or spin–orbit coupling. Every transition is moved up by 0.14 eV, which makes the least direct gap 0.28 eV, as in HSE06. The band gap in HSE06 is 0.19 eV, and without phonons nothing is absorbed between the two.", "The transition across r²SCAN+rVV10's least direct gap, at H, is forbidden or nearly so: its Kane energy 2|p|²/m is under 0.01 eV. The first one at that point whose mean Kane energy is 1 eV or more lies 1.33 eV higher.", "Averaged over polarisations, absorption reaches 1 per μm (10⁴ cm⁻¹) at 1.23 eV, which is 1.05 eV above the band gap of 0.19 eV, and 10 per μm at 1.67 eV. At 589 nm (2.10 eV) it is 22 per μm. Direct absorption that is under 1 per μm, but can still matter in a thick piece, begins at the least direct gap of 0.28 eV.", "Some polarisation reaches 1 per μm at 1.22 eV, and at 1.74 eV all of them do, a spread of 0.52 eV. By axis, it is first reached at 1.22 eV across c and 1.74 eV along c.", "Up to 7 eV, the mean ε₂, smoothed by 0.1 eV, has peaks of 14 at 3.1 eV and 14 at 4.3 eV.", "With the ions held, the mean permittivity is 13.66 in the static limit, for a long-wave index of 3.70 and a birefringence of 0.888. At 589 nm the mean refractive index is 4.44 (4.87 across c and 3.46 along c), with a birefringence of 1.413. That photon's energy lies above the direct gap, so the index there is the real part of a complex one, and can change fast with the wavelength. The mean index rises by 0.1205 from 656 to 486 nm, for an Abbe number of 28.4, which doesn't count, since the crystal absorbs at or near those wavelengths.", "Sunlight (AM1.5G) offers 69.0 mA/cm² above the band gap of 0.19 eV, of which a film 500 nm thick on a mirror, with no reflection at its front, absorbs 39.2 by direct transitions. With only the radiative loss of a perfect absorber with that gap, the film's efficiency would be 0.4%.", "Local fields would lower the index and the absorption most for light polarised perpendicular to its layers. If p, d or f levels of W and Te form a band edge, spin–orbit coupling mixes them, which can brighten a weak or forbidden transition, though not one that parity forbids, and can shrink the spread between polarisations.", "The remaining notes are on the crystal's structure and ground state.", "Another structure of this formula, one from the Materials Project in space group P3m1 too but with its atoms arranged differently, lies 10 meV per atom below the crystal.", "In r²SCAN+rVV10, a gap as narrow as this crystal's is often half the real one, or less.", "Spin–orbit coupling takes the ground state's density of states at the Fermi level from 0.00 to 0.04 per eV per atom."], "on_the_method": {"known_error": "Our tests don't cover a spectrum that fails its checks."}}, "run_times": {"this_property": ["HSE06 single point with band energies, 2 runs (9 atoms, 144 k-points, bands at 3 k-points): 77 s to 1.9 min each on 16 vCPUs (Intel Xeon).", "HSE06 single point (9 atoms, 144 k-points): 36 s on 16 vCPUs (Intel Xeon).", "r²SCAN+rVV10 single point with independent-particle optics (9 atoms, 441 k-points, 112 bands, k·p interpolation between the k-points): 1.9 min on 4 vCPUs (Intel Xeon).", "r²SCAN+rVV10 single point with independent-particle optics (9 atoms, 441 k-points, 1 k-point for the optics, 27 empty bands): 1.7 min on 4 vCPUs (Intel Xeon).", "Together these used 75 vCPU-minutes."]}}